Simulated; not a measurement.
{"material": "amorphous SiO₂/largely crystalline HfO₂ with an oxide layer of 75% W and 25% Nb", "family": "dipole layers between amorphous silica and largely crystalline hafnia", "design": {"dopant": "W", "codopant": "Nb", "share": 25}, "added_cations_1e14_per_cm2": {"Nb": 1.81, "W": 5.44}, "method": "Learned potentials made this structure. NEP89 quenched the two films, and PET-MAD relaxed them, and then, with every mass set to 25 u, melted the middle of the stack at 5000 K, held it at 3200 K for 4.5 ps, cooled it to 1400 K in 9 ps and then to 100 K, and relaxed it. r²SCAN at 500 eV (PAW, Γ point, dipole correction) then relaxed it for up to 12 steps, towards 0.12 eV/Å. Atoms tagged 0 stayed where the potentials put them, and those tagged 2 moved as one body. The undoped stacks' and crystalline oxides' values were calculated beforehand in the DFT code, with the same PAW files. A threshold shift is the vacuum step of a blank, which is the same stack with a layer of HfO₂, less this stack's.", "check_against_measurements": "This method missed its check: for six elements, differences between mean shifts were 0.32 V off, where 0.25 was allowed and predicting no change gives 0.44. That supports a large change's direction, and not its size. The other quantities are unchecked. No measured shift was compared for Nb. No measured shift was compared for W.", "limits": "There is no silicon channel, gate metal or fixed charge, and the layer was put at the interface by hand. The potentials have no explicit long-range electrostatics. PET-MAD's energies favour large dipoles more than r²SCAN's do, so it probably exaggerates differences between layers. The slab's free faces can set its gap. The melt's height is fixed by an assumed volume for each oxide, which the added thickness mostly repeats.", "note": "This is one small glass. Its step scatters from glass to glass by 0.6 to 1.2 V, depending on the layer, so only the mean of many is a prediction. A state's shares are as the DFT code divides it among the atoms, and another division would give other shares.", "zero_of_the_shifts": "The blank only adds HfO₂ to HfO₂, which should shift nothing, yet its vacuum step lies 0.26 ± 0.05 V from that of the stack with no layer, for an unknown cause. So the zero of these shifts is unsure by about that much, and those from the blank were mostly more negative than the measured ones. This layer's mean shift is negative from the blank and positive from the stack with no layer, so the calculation doesn't show which way it moves a threshold.", "threshold_shift_of_all_cells_V": {"mean": -0.154, "standard_error": 0.077, "cells": 127, "mean_from_the_stack_with_no_layer": 0.11}, "r2SCAN": {"vacuum_step_hafnia_less_silica_eV": -1.258, "slab_gap_eV": 2.257, "highest_filled_state_shares": {"O": 0.93, "Si": 0.0, "Hf": 0.07, "Nb": 0.0, "W": 0.0}, "lowest_empty_state_shares": {"O": 0.37, "Si": 0.0, "Hf": 0.04, "Nb": 0.04, "W": 0.55}, "threshold_shift_V": 0.51, "largest_force_left_eV_per_angstrom": 0.1, "dopants": {"Nb": {"effective_coordination_number": 5.02, "oxygen_bond_angstrom": 1.954, "share_of_its_oxygens_on_Si": 0.1, "share_of_its_oxygens_on_Hf": 0.9}, "W": {"effective_coordination_number": 4.33, "oxygen_bond_angstrom": 1.814, "share_of_its_oxygens_on_Si": 0.08, "share_of_its_oxygens_on_Hf": 0.65}}, "Si_O_Si_bridges": 44, "oxygens_on_one_Si": 8, "O_O_bonds": 0}, "structure_from_the_learned_potentials": {"cell_angstrom": [10.5, 10.5, 30.0], "elements": "O Si Si O Si Si O O O O O O O O Si Si O Si O O Si O Si O O O O O O O O O Si Si Si Si O Si O O O O O O O O O Si Si Si O O Si O Si Si Si O O Si O Si O O O O O O O O Si O O O O Hf O Hf Hf O O Hf O O Hf O O O O O O O O O Hf O O O O Hf Hf O Hf Hf Hf O O Hf O Hf O O Hf Hf Hf O Hf O Hf Hf O Hf O O O O O O O O O O O O Hf O O Hf O O Hf Hf O O O O Nb O O O O O O W O O Nb O W O O O O O O O O O O O W W W W O", "tags": "0011110101001001111010101000011110000011100111111000010001011110000010012121122121112112222211121212122112222122222112121111111221211112222112121111111111111111111111111111111", "positions_angstrom": [[3.792, 8.636, 7.428], [7.759, 6.128, 5.695], [9.709, 0.962, 9.084], [4.934, 9.65, 11.979], [10.451, 8.706, 8.647], [1.517, 10.205, 10.539], [2.529, 9.743, 5.499], [3.967, 5.312, 9.594], [0.84, 8.974, 7.302], [9.685, 7.308, 8.78], [9.82, 1.981, 7.831], [0.315, 0.647, 5.811], [0.92, 8.824, 9.947], [5.934, 2.507, 5.405], [5.158, 8.145, 8.169], [5.522, 0.574, 11.502], [7.883, 3.346, 11.577], [3.174, 1.214, 8.85], [4.506, 1.719, 11.898], [5.305, 6.587, 7.787], [7.754, 1.746, 15.986], [7.894, 6.068, 7.306], [4.756, 5.43, 11.007], [7.062, 10.428, 5.359], [6.456, 3.066, 9.42], [6.581, 5.103, 5.247], [7.075, 1.338, 7.557], [5.059, 8.904, 5.122], [7.426, 7.683, 5.286], [5.353, 8.344, 9.754], [9.276, 4.561, 16.811], [6.044, 0.554, 9.993], [7.383, 4.15, 10.224], [0.003, 4.905, 5.834], [1.467, 10.311, 6.584], [2.9, 5.617, 5.628], [6.392, 8.9, 7.427], [5.436, 4.038, 5.712], [4.092, 4.21, 11.814], [4.598, 6.89, 11.717], [8.552, 1.386, 10.125], [0.161, 3.307, 5.681], [8.515, 2.015, 5.508], [6.331, 5.293, 10.648], [6.92, 8.252, 12.132], [0.585, 0.935, 9.947], [3.069, 2.551, 9.816], [8.288, 1.783, 11.668], [6.084, 1.633, 8.776], [7.073, 1.446, 5.938], [10.377, 5.223, 7.433], [4.625, 1.343, 8.136], [3.629, 8.592, 5.792], [8.612, 4.758, 9.358], [6.535, 8.962, 5.788], [9.963, 1.967, 6.21], [4.356, 5.309, 8.052], [2.066, 2.623, 12.302], [9.2, 5.596, 5.113], [3.384, 2.808, 11.416], [3.007, 10.476, 9.912], [5.461, 8.216, 11.368], [9.381, 9.936, 8.634], [1.372, 5.433, 5.16], [4.016, 4.548, 5.041], [2.956, 5.472, 7.254], [5.168, 4.098, 7.327], [2.117, 0.875, 7.657], [9.495, 1.397, 12.617], [3.246, 7.139, 5.22], [9.157, 5.873, 8.286], [5.95, 9.321, 15.005], [4.292, 7.45, 24.959], [6.531, 3.183, 19.391], [0.795, 10.264, 24.914], [6.059, 10.483, 20.691], [3.225, 6.367, 18.794], [0.794, 3.644, 23.424], [4.295, 8.896, 23.437], [4.026, 3.458, 17.803], [6.046, 5.059, 22.942], [2.664, 6.003, 20.673], [4.662, 3.658, 21.281], [9.64, 9.612, 18.918], [4.293, 3.643, 23.426], [8.403, 7.066, 16.523], [6.318, 4.377, 17.06], [6.046, 10.309, 22.953], [0.793, 5.009, 24.899], [7.792, 10.263, 24.914], [7.796, 5.01, 24.899], [2.544, 5.058, 22.943], [7.546, 6.325, 21.256], [7.716, 9.539, 17.133], [6.111, 7.606, 20.624], [7.791, 2.206, 24.955], [4.676, 6.282, 21.154], [7.791, 7.45, 24.958], [0.33, 2.926, 14.648], [6.043, 6.305, 24.529], [4.516, 5.588, 17.567], [4.292, 2.204, 24.957], [0.794, 8.897, 23.439], [7.395, 9.734, 13.844], [8.635, 2.559, 19.47], [2.544, 2.529, 23.142], [9.544, 7.783, 23.148], [7.794, 8.896, 23.438], [9.542, 10.309, 22.958], [1.853, 9.648, 16.167], [6.043, 7.782, 23.146], [2.543, 10.31, 22.955], [9.543, 6.304, 24.529], [9.542, 1.062, 24.538], [2.543, 6.305, 24.529], [0.572, 9.102, 21.372], [9.446, 5.642, 20.937], [0.794, 2.206, 24.954], [9.574, 10.119, 20.863], [6.043, 1.058, 24.536], [0.738, 6.422, 20.719], [7.853, 5.66, 17.8], [8.269, 0.539, 15.069], [4.779, 9.014, 21.33], [8.75, 7.197, 18.963], [7.737, 1.004, 20.374], [0.112, 8.727, 16.625], [9.543, 2.53, 23.144], [4.298, 10.262, 24.911], [7.832, 3.743, 21.343], [4.295, 5.009, 24.9], [2.852, 9.198, 19.592], [7.626, 9.082, 21.266], [2.432, 7.931, 15.263], [0.898, 1.36, 13.22], [9.544, 5.058, 22.942], [6.042, 2.53, 23.143], [7.792, 3.645, 23.425], [2.544, 7.784, 23.147], [0.776, 5.417, 15.531], [5.716, 9.068, 16.974], [2.544, 1.06, 24.537], [4.909, 0.945, 19.058], [0.794, 7.45, 24.958], [1.653, 0.435, 17.772], [8.753, 6.372, 11.412], [6.114, 4.651, 20.873], [0.316, 3.811, 21.254], [10.241, 1.506, 20.402], [2.453, 4.147, 19.97], [6.673, 5.846, 13.354], [2.453, 1.436, 20.075], [6.121, 5.823, 19.175], [8.099, 6.725, 12.953], [8.696, 8.273, 13.909], [8.872, 4.636, 19.274], [5.652, 2.699, 17.793], [0.326, 3.04, 18.496], [3.11, 0.177, 18.824], [1.475, 10.294, 12.122], [5.561, 7.164, 16.969], [1.554, 0.403, 14.811], [6.051, 9.036, 19.131], [9.256, 5.4, 13.872], [8.163, 3.067, 15.072], [3.67, 5.366, 15.726], [8.195, 2.012, 17.556], [3.806, 9.872, 17.102], [2.294, 5.927, 13.214], [7.004, 0.822, 12.316], [9.09, 8.489, 17.597], [2.274, 6.158, 14.895], [1.206, 2.825, 19.973], [9.67, 4.187, 15.112], [6.111, 1.622, 16.238]]}, "structure_after_r2SCAN": {"cell_angstrom": [10.5, 10.5, 30.0], "elements": "O Si Si O Si Si O O O O O O O O Si Si O Si O O Si O Si O O O O O O O O O Si Si Si Si O Si O O O O O O O O O Si Si Si O O Si O Si Si Si O O Si O Si O O O O O O O O Si O O O O Hf O Hf Hf O O Hf O O Hf O O O O O O O O O Hf O O O O Hf Hf O Hf Hf Hf O O Hf O Hf O O Hf Hf Hf O Hf O Hf Hf O Hf O O O O O O O O O O O O Hf O O Hf O O Hf Hf O O O O Nb O O O O O O W O O Nb O W O O O O O O O O O O O W W W W O", "tags": "0011110101001001111010101000011110000011100111111000010001011110000010012121122121112112222211121212122112222122222112121111111221211112222112121111111111111111111111111111111", "positions_angstrom": [[3.792, 8.636, 7.428], [7.759, 6.128, 5.695], [9.73, 0.975, 9.098], [5.005, 9.66, 11.993], [10.455, 8.711, 8.653], [1.52, 10.21, 10.556], [2.529, 9.743, 5.499], [3.964, 5.328, 9.594], [0.84, 8.974, 7.302], [9.679, 7.315, 8.78], [9.82, 1.981, 7.831], [0.315, 0.647, 5.811], [0.92, 8.831, 9.954], [5.934, 2.507, 5.405], [5.158, 8.145, 8.169], [5.608, 0.575, 11.5], [7.874, 3.354, 11.59], [3.174, 1.207, 8.858], [4.6, 1.728, 11.883], [5.305, 6.587, 7.787], [7.888, 1.648, 16.11], [7.894, 6.068, 7.306], [4.764, 5.438, 11.001], [7.062, 10.428, 5.359], [6.459, 3.068, 9.422], [6.581, 5.103, 5.247], [7.075, 1.338, 7.557], [5.059, 8.904, 5.122], [7.426, 7.683, 5.286], [5.372, 8.354, 9.755], [9.463, 4.442, 16.939], [6.097, 0.548, 9.982], [7.387, 4.152, 10.228], [0.003, 4.905, 5.834], [1.467, 10.311, 6.584], [2.9, 5.617, 5.628], [6.392, 8.9, 7.427], [5.436, 4.038, 5.712], [4.138, 4.202, 11.801], [4.606, 6.9, 11.707], [8.601, 1.411, 10.162], [0.161, 3.307, 5.681], [8.515, 2.015, 5.508], [6.337, 5.309, 10.625], [6.94, 8.204, 12.15], [0.613, 0.945, 9.948], [3.091, 2.542, 9.833], [8.34, 1.81, 11.705], [6.087, 1.637, 8.773], [7.073, 1.446, 5.938], [10.377, 5.223, 7.433], [4.625, 1.343, 8.136], [3.629, 8.592, 5.792], [8.617, 4.767, 9.368], [6.535, 8.962, 5.788], [9.963, 1.967, 6.21], [4.356, 5.309, 8.052], [2.16, 2.568, 12.353], [9.2, 5.596, 5.113], [3.445, 2.79, 11.426], [3.014, 10.474, 9.928], [5.489, 8.214, 11.368], [9.393, 9.95, 8.657], [1.372, 5.433, 5.16], [4.016, 4.548, 5.041], [2.956, 5.472, 7.254], [5.168, 4.098, 7.327], [2.117, 0.875, 7.657], [9.558, 1.479, 12.663], [3.246, 7.139, 5.22], [9.157, 5.873, 8.286], [6.016, 9.244, 15.125], [4.452, 7.323, 25.092], [6.666, 3.028, 19.514], [0.954, 10.137, 25.047], [6.219, 10.342, 20.823], [3.364, 6.239, 18.986], [0.954, 3.518, 23.557], [4.454, 8.769, 23.57], [4.134, 3.346, 17.981], [6.206, 4.932, 23.076], [2.815, 5.951, 20.881], [4.841, 3.501, 21.42], [9.718, 9.419, 19.055], [4.453, 3.517, 23.56], [8.519, 6.914, 16.636], [6.426, 4.256, 17.206], [6.206, 10.182, 23.086], [0.953, 4.883, 25.032], [7.951, 10.137, 25.047], [7.956, 4.884, 25.032], [2.704, 4.931, 23.076], [7.699, 6.173, 21.386], [7.842, 9.394, 17.193], [6.278, 7.463, 20.752], [7.951, 2.079, 25.088], [4.852, 6.142, 21.32], [7.951, 7.324, 25.091], [0.45, 2.97, 14.666], [6.203, 6.179, 24.662], [4.617, 5.466, 17.729], [4.452, 2.077, 25.09], [0.954, 8.771, 23.573], [7.4, 9.693, 13.917], [8.759, 2.411, 19.607], [2.704, 2.402, 23.275], [9.704, 7.656, 23.281], [7.953, 8.77, 23.571], [9.702, 10.183, 23.091], [1.943, 9.608, 16.229], [6.203, 7.656, 23.279], [2.703, 10.184, 23.088], [9.703, 6.178, 24.662], [9.702, 0.936, 24.671], [2.703, 6.179, 24.662], [0.742, 9.003, 21.498], [9.589, 5.468, 21.066], [0.953, 2.079, 25.087], [9.749, 10.009, 20.983], [6.203, 0.932, 24.669], [0.871, 6.267, 20.904], [8.004, 5.506, 17.933], [8.343, 0.454, 15.134], [4.94, 8.882, 21.457], [8.876, 7.035, 19.058], [7.881, 0.893, 20.546], [0.235, 8.638, 16.711], [9.702, 2.404, 23.277], [4.457, 10.135, 25.044], [7.993, 3.608, 21.472], [4.454, 4.883, 25.033], [3.0, 9.05, 19.711], [7.779, 8.958, 21.394], [2.563, 7.919, 15.288], [0.962, 1.352, 13.281], [9.704, 4.931, 23.075], [6.202, 2.404, 23.276], [7.952, 3.518, 23.558], [2.704, 7.657, 23.28], [0.785, 5.506, 15.522], [5.822, 8.945, 17.108], [2.703, 0.934, 24.67], [5.045, 0.782, 19.144], [0.953, 7.323, 25.091], [1.754, 0.279, 17.901], [8.779, 6.284, 11.517], [6.267, 4.511, 21.002], [0.39, 3.639, 21.351], [10.409, 1.37, 20.385], [2.634, 4.056, 20.277], [6.608, 5.805, 13.343], [2.628, 1.305, 20.18], [6.25, 5.69, 19.312], [8.06, 6.674, 13.02], [8.652, 8.207, 14.005], [9.006, 4.467, 19.39], [5.755, 2.578, 17.929], [0.71, 3.04, 18.558], [3.235, 0.028, 18.93], [1.462, 10.291, 12.143], [5.634, 7.053, 17.086], [1.584, 0.37, 14.887], [6.208, 8.894, 19.249], [9.147, 5.356, 14.023], [8.281, 2.985, 15.216], [3.657, 5.296, 15.942], [8.386, 1.87, 17.668], [3.906, 9.756, 17.186], [2.523, 5.813, 13.333], [7.074, 0.811, 12.332], [9.212, 8.347, 17.682], [2.372, 6.136, 14.99], [1.41, 2.736, 20.095], [9.749, 4.16, 15.206], [6.25, 1.53, 16.376]]}, "run_times": ["melt and quench of 2 cells with the learned potential PET-MAD, 64 runs (175 atoms): 2,221 to 6,387 s each on 4 vCPUs (AMD EPYC, Intel Xeon).", "r²SCAN relaxation, 128 runs (175 atoms): 112 to 1,471 s each on 16 vCPUs (AMD EPYC, Intel Xeon).", "HSE06 single point, 4 runs (175 atoms): 628 to 1,194 s each on 16 vCPUs (AMD EPYC, Intel Xeon)."]}